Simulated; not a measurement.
{"formula": "BaCuAs", "space_group": "P6_3/mmc", "property": "phonon-limited electrical resistivity", "method": {"name": "An attempt at harmonic phonons and their coupling to the electrons by linear response in r²SCAN, without spin–orbit coupling, and then at the Boltzmann equation, whose result our own script scales to the converged plasma energy", "program": "dft"}, "notes": ["The second relaxation and the linear response have no dispersion forces."], "caution": "Some of these results are doubtful; see the notes after them.", "structure": {"cell": {"a": 4.315, "c": 9.19}, "sites": [["Ba", "2a", 0, 0, 0], ["Cu", "2c", "1/3", "2/3", 0.25], ["As", "2d", "1/3", "2/3", 0.75]], "relaxed_in": "r²SCAN+rVV10", "starting_structure": "a calculated one from the Materials Project"}, "values": {"resistivity_300K_microohm_cm": null}, "ground_state": {"method": "r²SCAN+rVV10", "program": "dft", "energy_above_hull_meV_per_atom": 0, "magnetic_order": "none"}, "notes_on_the_results": {"notes": ["No value is given. It is a semimetal or a poor metal, with a plasma energy of 0.8 eV in r²SCAN, whose few carriers depend too much on the functional and the mesh.", "The run's numbers follow all the same. They may be far off.", "The DFT code relaxed the crystal again in r²SCAN, where its volume is 1.7% larger. Linear response gave its harmonic phonons and their coupling to the electrons, on a mesh that stands for a supercell 13 Å wide. The electrons' smearing of 0.4 eV, with which the phonons were calculated, can hide a weak charge-density wave. For the sums over the Fermi surface, the phonons and their coupling were interpolated onto a much denser mesh.", "By the Boltzmann equation, phonons give a perfect crystal 142 μΩ cm at 300 K, as the inverse of its mean conductivity. It is 112 in the plane of a and b, and 306 along c.", "Carriers, in r²SCAN: a plasma energy of 0.80 eV, 0.06 states per eV per atom at the Fermi level, and a root mean square speed of 0.31 × 10⁶ m/s. The plasma energy is a root mean square over directions. It is 0.901 in the plane of a and b, and 0.529 along c.", "Scattering: λ = 0.08, and λ_tr = 0.09 with each collision counted by how much it turns the current. Half of λ_tr comes from phonons under 14.4 meV. The lifetime, by Drude's formula, is 54.5 fs.", "In μΩ cm, the resistivity is 1207 λ_tr over the square of the plasma energy in eV, times 0.97 for how fully 300 K excites the phonons, and times 0.87 for the rest: the current favours the states that scatter least, and the bands change within kT of the Fermi level. With only the temperature and the phonons' excitation changed, as in Ziman's formula, it rises by 0.351% per K at 300 K, and falls to 26.1 μΩ cm at 77 K, where that formula errs high. Half of the resistivity at 77 K comes from phonons under 13.2 meV.", "The mean free path, weighted by the current, is 18.8 nm. A square wire 8 nm wide along a, the best of three directions at right angles, would have 319 μΩ cm, if its walls scatter every electron diffusely. Wires in other directions may differ: in our two tests on cubic metals, they gave up to 7% more in NiAl, and about twice as much in ReO₃.", "By Drude's formula, the resistivity is scaled from the plasma energy on the Fermi surface's mesh to the converged one. The mean free path isn't scaled, and its change with the mesh isn't given. With an eighth of the points on the mesh for the Fermi surface, the resistivity comes out within 1%, and the wire's differs by under 1%. The full mesh's density of states is within 3% of the converged one. The phonons' own mesh wasn't refined. At q = (0.5, 0, 0) and q = (0.5, 0, 0.5) in the reciprocal axes of the cell that is given, where a distortion would double the primitive cell, the phonons are merely interpolated, so an instability there could be missed."], "on_the_method": {"known_error": "In our tests it gave 0.35 to 1.6 times the measured resistivities of 37 compounds, and typically 0.85 times. Those runs had passed the checks that this one failed."}}, "run_times": {"this_property": ["r²SCAN single point, 2 runs (6 atoms): 7 s (81 k-points) and 21 s (864 k-points) on 4 vCPUs (Intel Xeon).", "r²SCAN relaxation (6 atoms, 324 k-points, 5 steps): 12 s on 4 vCPUs (Intel Xeon).", "r²SCAN DFPT electron–phonon coupling with its ground state, Boltzmann resistivity and Eliashberg equations (6 atoms, 486 k-points, 18-point q-mesh, 9,216-point fine k- and q-mesh): 32 min on 60 vCPUs (Intel Xeon).", "Together these used 32 vCPU-hours."]}}